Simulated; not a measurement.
{"formula": "Sc3Cu2Ga", "space_group": "P4/mmm", "property": "orbital make-up of the electronic states", "method": {"name": "r²SCAN, with Löwdin's projections of the states", "program": "our DFT code", "known_error": "In our tests on 61 crystals, our DFT code and VASP agreed within 0.05 eV on a centre and 1 point on a share nine times in ten, but another choice of orbitals often changes a share by 10 to 60% of itself, and typically moves a centre by 0.1 eV, or by 0.3 for an early metal's d and 0.7 for a metal's p."}, "notes": ["Our DFT code projects the states on free atoms' orbitals, made orthogonal by Löwdin's method, and our own script averages over energy, so counts and shares are approximate.", "A shell's centre is the mean energy of the middle 80% of its filled states, over all its element's atoms, and its marks are the means around their 10% and 90% points. Its count includes its share of the bonds, so a formally empty shell has one too.", "Energies are from the Fermi level, and states are counted down to −12 eV, or −17 for Sc 3d, Ga 4s and Ga 4p. A shell may have gaps between its marks, so its centre is a mean and needn't be a level. Weight in a distant band can pull a mark far out, and the centre too.", "Densities of states are of both spins, and are converged to about 5%, except beside narrow peaks and in dips. Those at the Fermi level are averaged over about 0.1 eV, so beside a steep edge they take in its tail.", "The rest of the states lies in shells that aren't named, such as most elements' outer s, or in no orbital, as between the atoms. Most metals' empty p shells aren't projected on, so their neighbours' counts and shares take in part of that weight.", "The d shell of Sc is wide enough to take in part of the neighbours' states, so its weight in the filled states and at the Fermi level can be too high."], "caution": "The crystal's structure or ground state is in some doubt; see the notes after the results.", "values": {"filled_shells": {"Sc 3d": {"electrons_per_atom": 1.9, "centre_eV": -1.92, "lower_mark_eV": -4.5, "upper_mark_eV": -0.3}, "Cu 3d": {"electrons_per_atom": 9.7, "centre_eV": -3.37, "lower_mark_eV": -3.8, "upper_mark_eV": -2.8}, "Ga 4s": {"electrons_per_atom": 1.2, "centre_eV": -6.59, "lower_mark_eV": -8.4, "upper_mark_eV": -3.3}, "Ga 4p": {"electrons_per_atom": 2.6, "centre_eV": -2.46, "lower_mark_eV": -5.8, "upper_mark_eV": -0.7}}, "states_at_the_fermi_level_per_eV_per_atom": 0.62, "mean_states_per_eV_per_atom_in_ranges_from_the_fermi_level": {"−1.5 to 0 eV": 0.58, "−0.3 to 0 eV": 0.58, "0 to 0.3 eV": 0.62, "0 to 1.5 eV": 0.88}, "shares_at_the_fermi_level_percent": {"Sc 3d": 68, "Ga 4p": 7, "Cu 3d": 6, "Ga 4s": 1, "the rest": 19}, "states_at_the_fermi_level_per_eV_per_atom_of_its_element": {"Sc 3d": 0.84, "Cu 3d": 0.12, "Ga 4s": 0.022, "Ga 4p": 0.26}}, "structure": {"cell": {"a": 3.267, "c": 9.859}, "sites": [["Sc", "1a", 0, 0, 0], ["Sc", "2g", 0, 0, 0.3241], ["Cu", "2h", 0.5, 0.5, 0.1659], ["Ga", "1d", 0.5, 0.5, 0.5]], "relaxed_in": "r²SCAN", "starting_structure": "a calculated one from the Alexandria database"}, "ground_state": {"method": "r²SCAN", "program": "our DFT code", "energy_above_hull_meV_per_atom": 13, "magnetic_order": "none"}, "notes_on_the_results": {"notes": ["Within 1.5 eV of the Fermi level the density of states, per eV and atom and averaged over about 0.1 eV, is highest (1.50) at +0.50 eV. It stays above half of that from +0.33 to +0.68 eV. Within 1.5 eV of the Fermi level it is lowest (0.32) at +0.80 eV.", "The remaining notes are on the crystal's structure and ground state.", "Another structure of this formula, one from Alexandria in space group P-3m1, lies 6 meV per atom below the crystal."]}, "run_times": {"this_property": ["Our DFT code, r²SCAN single point with density of states (6 atoms, 484 k-points, 2,800-point k-mesh for the density of states): 33 s on 4 vCPUs (AMD EPYC)."]}}